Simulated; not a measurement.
{"title": "The residual resistivity of amorphous Ni30Al45C25", "composition, at.%": {"Ni": 30.0, "Al": 45.0, "C": 25.0}, "series": ["The residual resistivity of amorphous Ni–Al–C with Ni:Al about 2:3", "The residual resistivity of amorphous Ni–Al–C with about 25 at.% C"], "method": "The Kubo–Greenwood formula, summed by our own script on the levels and velocities of plane-wave PAW DFT in VASP 6.6.1, in r²SCAN, PBEsol and LDA, all on structures that PBEsol relaxed at 520 eV on 2×2×2 k-points. Each method has one self-consistent run on each cell, on 8 other inequivalent k-points, at 400 eV, with a Gaussian smearing of 0.1 eV and the PBE PAW datasets C, Al and Ni. These cells have no spin, since PBEsol, begun with parallel moments, had kept none over 0.15 μB by the end of its relaxation, though its iterations can lose weak ones. A periodic cell conducts perfectly by itself, so each one's conductivity, as a mean over directions, was summed with an added scattering rate η of 0.1 to 0.5 eV (a Lorentzian's half width), and fitted to 1/(ρ + aη) + cη. The result is the cells' mean ρ, and the extrapolation is our own. The atoms are at rest, so it leaves out phonons, as well as grain boundaries, surfaces, spin–orbit coupling and localisation beyond the cell.", "structures found by": "Three glasses of 140 atoms in a cube were quenched on the learned potential PET-MAD-XS, which has no spin, with every mass set to 40 u. Each random packing was held at 4200 K for 4 ps, cooled to 1260 K at a fixed volume, in 20 ps, and then further at zero pressure. The learned potential PET-MAD relaxed its atoms, and PBEsol then relaxed those and its volume. That is a far faster quench than any real one, and a deposited film may be less dense, differently ordered, partly crystalline or of several phases.", "our tests": "We haven't tested the size of the glass's cell, or the speed of its quench.", "lab check": "This method missed its lab check on glasses. r²SCAN (or PBEsol, for one with moments) was off by a factor of 1.5 on average, where our limit for passing is 1.35, against the measured resistivities of 14 amorphous alloys of transition metals with Si, Al or N. It was too low for 12 of them, and sevenfold too low for the richest in Si. It also put two of Ti with Si in the wrong order, among three pairs that differ only in composition. All were of two elements, only one had N, and none had Cu, Ru, Rh, Ir, B, C, O or two transition metals.", "doubts": ["Some of these results are doubtful; see the notes after them."], "results": {"r²SCAN": {"the residual resistivity, in µΩ·cm": 254, "the same from each cell alone, µΩ·cm": [240, 227, 295], "the same from η of 0.2 to 0.6 eV, µΩ·cm": 253, "states at the Fermi level, per eV and atom": 0.26}, "PBEsol": {"the residual resistivity, in µΩ·cm": 238, "the same from each cell alone, µΩ·cm": [226, 213, 273], "the same from η of 0.2 to 0.6 eV, µΩ·cm": 237, "states at the Fermi level, per eV and atom": 0.28}, "LDA": {"the residual resistivity, in µΩ·cm": 235, "the same from each cell alone, µΩ·cm": [225, 211, 269], "the same from η of 0.2 to 0.6 eV, µΩ·cm": 234, "states at the Fermi level, per eV and atom": 0.28}}, "the methods' range, as % of their mean": 8, "each element's rough share of the states at the Fermi level within the atoms' spheres, in r²SCAN, %": {"Ni": 74, "Al": 13, "C": 13}, "the relaxed cells, in PBEsol": {"density, g/cm³": 4.53, "shortest and typical distance from an atom of the first element to the nearest of the second, Å": {"C–C": [1.3, 1.4], "C–Ni": [1.77, 1.99], "C–Al": [1.89, 2.04], "Ni–Ni": [2.39, 2.51], "Ni–Al": [2.29, 2.38], "Al–Al": [2.5, 2.69]}}, "the first cell": {"vectors, Å": [[11.864, 0.0, 0.0], [0.0, 11.864, 0.0], [0.0, 0.0, 11.864]], "atoms, Å": [["C", 8.97, 11.75, 8.31], ["C", 9.42, 10.92, 3.57], ["C", 9.38, 9.82, 9.93], ["C", 1.31, 4.47, 11.34], ["C", 11.6, 8.44, 3.51], ["C", 8.65, 4.21, 2.65], ["C", 3.77, 3.8, 7.35], ["C", 6.99, 9.73, 7.04], ["C", 5.7, 11.85, 4.04], ["C", 8.57, 5.65, 2.57], ["C", 8.37, 1.19, 8.23], ["C", 5.95, 2.45, 2.61], ["C", 10.72, 11.83, 0.43], ["C", 9.56, 10.99, 7.25], ["C", 10.35, 8.01, 3.19], ["C", 1.35, 9.31, 10.31], ["C", 4.46, 8.71, 8.07], ["C", 3.03, 6.66, 9.59], ["C", 11.6, 0.74, 6.09], ["C", 8.61, 2.17, 7.2], ["C", 5.07, 1.27, 9.69], ["C", 5.6, 1.58, 1.65], ["C", 8.97, 11.15, 9.66], ["C", 1.63, 2.7, 4.76], ["C", 3.33, 9.12, 7.46], ["C", 11.29, 5.06, 4.16], ["C", 2.25, 6.4, 8.52], ["C", 6.49, 6.53, 9.3], ["C", 0.99, 4.37, 0.81], ["C", 6.12, 11.08, 2.99], ["C", 4.94, 0.78, 0.8], ["C", 5.72, 5.37, 4.1], ["C", 7.12, 8.07, 2.48], ["C", 6.19, 10.84, 7.02], ["C", 10.64, 10.44, 0.65], ["Al", 11.54, 7.37, 11.27], ["Al", 0.16, 1.49, 4.3], ["Al", 6.81, 9.08, 0.84], ["Al", 2.01, 3.41, 9.76], ["Al", 0.08, 1.44, 1.59], ["Al", 6.07, 9.63, 9.0], ["Al", 5.26, 6.87, 2.76], ["Al", 4.91, 6.87, 10.51], ["Al", 11.41, 10.66, 3.25], ["Al", 5.21, 4.73, 6.01], ["Al", 7.33, 4.05, 4.32], ["Al", 8.98, 11.21, 1.56], ["Al", 7.29, 6.4, 1.15], ["Al", 2.29, 6.26, 11.43], ["Al", 9.27, 8.75, 11.76], ["Al", 8.64, 8.96, 3.69], ["Al", 2.86, 11.33, 7.0], ["Al", 5.12, 4.24, 2.52], ["Al", 2.91, 0.61, 1.3], ["Al", 9.79, 6.42, 4.34], ["Al", 2.65, 7.36, 5.53], ["Al", 3.79, 8.01, 0.95], ["Al", 5.44, 11.61, 10.87], ["Al", 11.04, 5.92, 8.95], ["Al", 11.5, 8.49, 5.9], ["Al", 11.22, 5.17, 6.19], ["Al", 2.78, 10.52, 11.3], ["Al", 11.61, 11.21, 7.54], ["Al", 9.85, 11.74, 5.44], ["Al", 2.68, 2.49, 3.1], ["Al", 1.31, 1.98, 6.71], ["Al", 1.38, 4.74, 4.42], ["Al", 2.73, 4.96, 1.95], ["Al", 1.32, 7.28, 2.45], ["Al", 5.54, 7.0, 7.6], ["Al", 1.38, 1.08, 11.13], ["Al", 10.75, 0.3, 10.19], ["Al", 3.06, 8.65, 9.6], ["Al", 7.88, 5.89, 6.28], ["Al", 10.14, 3.68, 1.29], ["Al", 6.32, 4.46, 8.69], ["Al", 0.24, 8.69, 8.72], ["Al", 6.0, 9.15, 3.73], ["Al", 10.87, 3.15, 10.25], ["Al", 8.12, 3.33, 10.89], ["Al", 10.2, 6.51, 1.66], ["Al", 10.08, 3.49, 3.97], ["Al", 2.94, 0.83, 9.1], ["Al", 1.9, 4.75, 7.22], ["Al", 3.13, 10.62, 4.46], ["Al", 7.81, 0.29, 3.72], ["Al", 4.69, 10.51, 1.6], ["Al", 4.97, 9.24, 6.08], ["Al", 9.14, 4.03, 8.22], ["Al", 2.17, 9.81, 2.13], ["Al", 7.94, 2.42, 2.01], ["Al", 7.97, 0.72, 10.83], ["Al", 4.62, 2.03, 6.62], ["Al", 9.14, 5.99, 10.91], ["Al", 10.55, 2.3, 6.66], ["Al", 4.74, 4.0, 11.09], ["Al", 8.94, 9.13, 7.51], ["Al", 7.04, 0.85, 6.6], ["Ni", 7.21, 3.46, 6.7], ["Ni", 7.27, 7.81, 10.59], ["Ni", 0.51, 1.6, 9.01], ["Ni", 11.76, 3.75, 8.04], ["Ni", 7.44, 6.6, 3.91], ["Ni", 6.77, 11.7, 1.15], ["Ni", 4.68, 5.78, 0.74], ["Ni", 8.26, 6.32, 8.65], ["Ni", 5.14, 0.21, 8.13], ["Ni", 0.84, 11.18, 5.38], ["Ni", 2.04, 2.79, 0.79], ["Ni", 6.03, 1.77, 4.56], ["Ni", 3.64, 8.43, 3.54], ["Ni", 7.56, 10.24, 10.82], ["Ni", 1.1, 11.08, 9.53], ["Ni", 9.95, 7.04, 6.92], ["Ni", 3.6, 5.58, 4.14], ["Ni", 8.59, 2.02, 5.2], ["Ni", 11.15, 8.79, 1.49], ["Ni", 1.28, 9.02, 4.26], ["Ni", 9.86, 8.05, 9.46], ["Ni", 6.8, 1.96, 9.1], ["Ni", 4.99, 9.34, 11.18], ["Ni", 11.26, 5.1, 11.68], ["Ni", 6.84, 5.35, 10.88], ["Ni", 7.29, 8.32, 5.8], ["Ni", 3.87, 1.69, 11.16], ["Ni", 4.94, 11.62, 5.7], ["Ni", 9.68, 1.57, 0.35], ["Ni", 9.93, 1.29, 3.02], ["Ni", 2.86, 1.09, 5.07], ["Ni", 5.25, 7.03, 5.22], ["Ni", 0.87, 6.86, 7.36], ["Ni", 0.7, 11.03, 0.75], ["Ni", 3.79, 5.13, 8.66], ["Ni", 1.54, 8.52, 0.25], ["Ni", 0.21, 5.02, 2.33], ["Ni", 1.59, 0.04, 3.1], ["Ni", 4.39, 2.83, 8.94], ["Ni", 11.31, 9.69, 10.81], ["Ni", 1.65, 9.29, 6.85], ["Ni", 3.13, 3.51, 5.59]]}, "notes_on_the_results": {"doubts": ["Up to 29 of a cell's light atoms ended within 1.6 Å of another, and so are bonded to each other.", "A relaxation stopped early, with forces of up to 0.15 eV/Å and pressures of up to 0.5 GPa."]}, "run_times": ["melting and quenching, on the learned potential PET-MAD-XS, 3 runs (140 atoms): 696 to 769 s each on 4 vCPUs (Intel Xeon).", "relaxations with the learned potential PET-MAD, and not DFT, 3 runs (140 atoms): 31 to 35 s each on 4 vCPUs (AMD EPYC).", "PBEsol test for moments, in VASP, 3 runs (140 atoms): 315 to 682 s each on 32 vCPUs (AMD EPYC).", "PBEsol relaxation, in VASP, 9 runs (140 atoms): 339 to 2,164 s each on 32 vCPUs (AMD EPYC, Intel Xeon).", "r²SCAN single point with optical matrix elements, in VASP, 3 runs (140 atoms): 598 to 973 s each on 32 vCPUs (AMD EPYC).", "PBEsol single point with optical matrix elements, in VASP, 3 runs (140 atoms): 589 to 742 s each on 32 vCPUs (AMD EPYC, Intel Xeon).", "LDA single point with optical matrix elements, in VASP, 3 runs (140 atoms): 406 to 864 s each on 32 vCPUs (AMD EPYC, Intel Xeon)."]}